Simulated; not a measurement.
{"formula": "ThRhH6", "space_group": "R-3m", "property": "relaxed structure and formation energy", "method": {"name": "r²SCAN", "program": "our DFT code", "known_error": "On compounds other than oxides and halides in our tests, it missed measured formation enthalpies by 0.06 eV per atom and volumes by 1.6% on average. Its competing phases and elements may have used any of our builds. Put on one zero, their energies agreed within 0.13 meV per atom in nine of ten, but about one magnetic run in fifty ended in another state."}, "notes": ["A learned potential took the relaxation's first steps, and DFT finished it. No distortion of lower symmetry was looked for, except any that an order of spins or orbitals brings, so the crystal may be unstable against one.", "The values with spin–orbit coupling rest on a further run, with no atom moved. All the others leave it out. In our tests on ThN and ThTe, the coupling raised the formation energy by 0.01 eV per atom in our DFT code, but by 0.06 and 0.03 in VASP.", "The hull is built from a list of measured and predicted phases of these elements, in the same method. Most of those were relaxed by a learned potential and then loosely by DFT, which in a few left the potential's cell as it was.", "In our tests the cohesive energies of 22 transition metals missed by 0.4 eV per atom on average, and a compound carries its elements' errors in proportion.", "In our tests the cohesive energies of Th to Cm missed by up to 1 eV per atom.", "The states at the Fermi level are averaged over about 0.1 eV.", "The formation energy leaves out zero-point energy, which matters with so much hydrogen.", "The formation energy is relative to fcc Th, fcc Rh and H₂ molecules.", "Our list of phases has no other structure of this formula, so none was compared.", "Thorium has no stable isotope, so this crystal is radioactive."], "values": {"formation_energy_eV_per_atom": -0.419, "energy_above_hull_meV_per_atom": 0, "cohesive_energy_eV_per_atom": 3.59, "band_gap_eV": 0.0, "states_at_fermi_level_per_eV_per_atom": 0.25, "unenhanced_sommerfeld_coefficient_mJ_per_K2_per_mol_of_atoms": 0.58, "density_g_per_cm3": 8.16, "volume_Å3_per_atom": 8.67, "magnetic_order": "none", "formation_energy_with_spin_orbit_eV_per_atom": -0.416, "band_gap_with_spin_orbit_eV": 0.0, "states_at_fermi_level_with_spin_orbit_per_eV_per_atom": 0.24, "dimensions_of_bonding": 3, "is_polar": false, "nearest_neighbours_Å": {"Rh–H": 1.67, "Th–H": 2.48}, "neighbours": {"Th": "12 H at 2.48 Å and 6 Rh at 3.27 Å", "Rh": "6 H at 1.67 Å and 6 Th at 3.27 Å [RhH₆ octahedron]", "H": "1 Rh at 1.67 Å and 2 Th at 2.48 Å"}, "lowest_mixture_of_other_formulas": [{"formula": "ThRhH4", "space_group": "P2_1/m", "share_of_atoms": 0.75, "formation_energy_eV_per_atom": -0.518, "structure_is_from": "Alexandria"}, {"formula": "H2", "share_of_atoms": 0.25}], "energy_above_that_mixture_meV_per_atom": -30}, "structure": {"cell": {"a": 4.497, "c": 11.879}, "sites": [["Th", "3a", 0, 0, 0], ["Rh", "3b", 0, 0, 0.5], ["H", "18h", 0.1549, 0.8451, 0.2447]], "relaxed_in": "r²SCAN", "before_relaxation": {"source": "a calculated one from the Alexandria database", "space_group": "R-3m", "cell": {"a": 4.49, "c": 11.68}, "sites": [["Th", "3a", 0, 0, 0], ["Rh", "3b", 0, 0, 0.5], ["H", "18h", 0.1502, 0.8498, 0.2449]]}}, "notes_on_the_results": {"notes": ["Through its 12 H, Th shares edges with 6 Th and 6 Rh. Through its 6 H, Rh shares edges with 6 Th.", "No lower state came from starting with parallel or opposed spins."]}, "run_times": {"relaxation_and_ground_state": ["The learned potential PET-MAD, first guess at the structure, which DFT may not use (8 atoms): 14 s on 4 vCPUs (AMD EPYC).", "Our DFT code, r²SCAN single point, 7 runs: from 5 s (8 atoms, 448 k-points, light settings) to 23 s (16 atoms, 256 k-points, spin-polarised, light settings) on 4 vCPUs (Intel Xeon), summing to 73 s.", "Our DFT code, r²SCAN single point, 2 runs (16 atoms, spin-polarised, light settings): 7 s (224 k-points) and 28 s (256 k-points) on 16 vCPUs (Intel Xeon).", "Our DFT code, r²SCAN relaxation (8 atoms, 675 k-points, 7 steps): 16 s on 4 vCPUs (Intel Xeon).", "Our DFT code, r²SCAN single point with band energies (8 atoms, 9×9×9 k-mesh, bands at 360 k-points): 5 s on 16 vCPUs (Intel Xeon).", "Our DFT code, r²SCAN single point with density of states (8 atoms, 7×7×7 k-mesh, 14×14×14 k-mesh for the density of states): 12 s on 4 vCPUs (Intel Xeon).", "Our DFT code, r²SCAN+SOC single point with density of states (8 atoms, 7×7×7 k-mesh, 14×14×14 k-mesh for the density of states): 12 s on 16 vCPUs (Intel Xeon).", "Together these used 22 vCPU-minutes."]}}